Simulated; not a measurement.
{"formula": "Fe3Cl8", "space_group": "C2/m", "property": "orbital make-up of the electronic states", "method": {"name": "r²SCAN+U+rVV10 (U = 2.5 eV on Fe), with Löwdin's projections of the states", "program": "our DFT code", "known_error": "In our tests on eleven compounds of Cr to Ni, VASP's U, which acts on other orbitals than our DFT code's, gave the d states 1 to 9 points more of the valence edge, in one made the lowest empty state another band's, and moved the d states' centre up by up to 0.4 eV and the anion's p down by up to 0.6 in the five where those were compared, while another choice of orbitals often changes a share by 10 to 60% of itself."}, "notes": ["Our DFT code projects the states on free atoms' orbitals, made orthogonal by Löwdin's method, and our own script averages over energy, so counts and shares are approximate.", "A shell's centre is the mean energy of the middle 80% of its filled states, over all its element's atoms, and its marks are the means around their 10% and 90% points. Its count includes its share of the bonds, so a formally empty shell has one too.", "Energies are from the valence-band top, and states are counted down to −12 eV, or −17 for Cl 3p. A shell may have gaps between its marks, so its centre is a mean and needn't be a level. Weight in a distant band can pull a mark far out, and the centre too.", "The U lowers the filled states of the shell that it acts on and raises the empty ones, so these figures depend on its size.", "The shares of the highest filled and the lowest empty state are means over any states that are degenerate with them. Those within 0.3 eV can differ, since a flatter band nearby can outweigh that state.", "The rest of the states lies in shells that aren't named, such as most elements' outer s, or in no orbital, as between the atoms. Most metals' empty p shells aren't projected on, so their neighbours' counts and shares take in part of that weight.", "The remaining notes are on the crystal's structure and ground state.", "In our tests on five chlorides and bromides, the gap in r²SCAN with a U was up to 1.5 eV too narrow.", "r²SCAN+U+rVV10 can choose the wrong magnetic order, or give one to a crystal that really has none."], "caution": "The crystal's structure or ground state is in some doubt; see the notes after the results.", "structure": {"cell": {"a": 12.605, "b": 7.394, "c": 5.955, "beta": 86.91}, "sites": [["Fe", "2a", 0, 0, 0], ["Fe", "4i", 0.1728, 0, 0.3756], ["Cl", "4i", 0.1648, 0, 0.7522], ["Cl", "4i", 0.3378, 0, 0.2669], ["Cl", "8j", 0.0824, 0.2319, 0.2367]], "relaxed_in": "r²SCAN+U+rVV10 (U = 2.5 eV on Fe)", "starting_structure": "a calculated one from the Open Quantum Materials Database"}, "values": {"filled_shells": {"Fe 3d": {"electrons_per_atom": 6.0, "centre_eV": -4.92, "lower_mark_eV": -6.5, "upper_mark_eV": -1.1}, "Cl 3p": {"electrons_per_atom": 5.5, "centre_eV": -2.11, "lower_mark_eV": -4.1, "upper_mark_eV": -0.8}}, "shares_within_0.3_eV_of_the_valence_band_top_percent": {"Fe 3d": 91, "Cl 3p": 7, "the rest": 2}, "shares_within_0.3_eV_of_the_conduction_band_bottom_percent": {"Fe 3d": 79, "Cl 3p": 18, "the rest": 3}, "shares_of_the_highest_filled_state_percent": {"Fe 3d": 90, "Cl 3p": 8, "the rest": 2}, "shares_of_the_lowest_empty_state_percent": {"Fe 3d": 86, "Cl 3p": 11, "the rest": 3}}, "ground_state": {"method": "r²SCAN+U+rVV10", "program": "our DFT code", "energy_above_hull_meV_per_atom": 53, "magnetic_order": "antiferromagnetic"}, "notes_on_the_results": {"notes": ["The remaining notes are on the crystal's structure and ground state.", "The electrons with a U may settle in several states, and this is the lowest that a search found in this cell."]}, "run_times": {"this_property": ["Our DFT code, r²SCAN+U+rVV10 single point with density of states (22 atoms, 4×4×4 k-mesh, 9×9×9 k-mesh for the density of states, spin-polarised): 4.0 min on 16 vCPUs (Intel Xeon)."]}}